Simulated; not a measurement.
{"formula": "C28H46Mn", "space_group": "P-1", "property": "magnetic ground state among collinear orders", "method": {"name": "r²SCAN+rVV10", "program": "dft", "known_error": "On insulators without a U in our tests, it told rightly whether a magnet has a net moment or is an antiferromagnet in 124 of 135, missed measured ordered moments by 0.4 μB on average, and gave an order to 9 of 22 that really have none. Its competing phases and elements may have used any of our builds. Put on one zero, their energies agreed within 0.13 meV per atom in nine of ten, but about one magnetic run in fifty ended in another state."}, "notes": ["The moments are spins alone, and a site's is that within a sphere whose radius is about 0.4 of its atom's shortest bond.", "Without a U, the gap in r²SCAN+rVV10 of a compound with moments on an open d shell can be several times too narrow."], "caution": "Some of these results are doubtful; see the notes after them.", "structure": {"cell": {"a": 8.437, "b": 8.853, "c": 9.04, "alpha": 82.88, "beta": 81.49, "gamma": 62.08}, "sites": [["Mn", "1a", 0, 0, 0], ["C", "2i", 0.0473, 0.2043, 0.2548], ["C", "2i", 0.0541, 0.6183, 0.6816], ["C", "2i", 0.0657, 0.8171, 0.8471], ["C", "2i", 0.1069, 0.7325, -0.0075], ["C", "2i", 0.1753, 0.9041, 0.8075], ["C", "2i", 0.1917, -0.0023, 0.66], ["C", "2i", 0.2321, 0.1778, 0.1797], ["C", "2i", 0.2559, 0.1297, 0.6744], ["C", "2i", 0.2402, 0.7643, 0.0422], ["C", "2i", 0.2811, 0.8701, 0.9284], ["C", "2i", 0.2799, 0.5643, 0.2726], ["C", "2i", 0.3138, 0.7101, 0.1927], ["C", "2i", 0.3216, 0.8695, 0.5456], ["C", "2i", 0.5146, 0.6602, 0.1796], ["H", "2i", 0.0213, 0.3957, 0.3998], ["H", "2i", 0.049, 0.6539, 0.0534], ["H", "2i", 0.0682, 0.1084, 0.349], ["H", "2i", 0.0582, 0.0652, 0.6183], ["H", "2i", 0.0738, 0.5187, 0.772], ["H", "2i", 0.1729, 0.2162, 0.7621], ["H", "2i", 0.187, 0.5947, 0.6271], ["H", "2i", 0.2188, 0.2676, 0.0819], ["H", "2i", 0.1362, 0.6009, 0.2954], ["H", "2i", 0.2522, 0.2057, 0.5687], ["H", "2i", 0.2428, 0.8207, 0.2622], ["H", "2i", 0.3058, 0.2002, 0.2573], ["H", "2i", 0.3127, 0.0482, 0.1426], ["H", "2i", 0.2731, 0.7802, 0.5246], ["H", "2i", 0.3952, 0.0667, 0.7022], ["H", "2i", 0.3401, 0.9351, 0.4389], ["H", "2i", 0.3755, 0.9194, 0.9328], ["H", "2i", 0.3381, 0.5254, 0.3795], ["H", "2i", 0.3433, 0.4529, 0.2045], ["H", "2i", 0.4535, 0.7947, 0.5878], ["H", "2i", 0.4397, 0.3649, 0.709], ["H", "2i", 0.4557, 0.2387, 0.878], ["H", "2i", 0.4062, 0.4559, 0.8815]], "relaxed_in": "r²SCAN+rVV10", "starting_structure": "a measured one from the Crystallography Open Database"}, "values": {"magnetic_order": "ferromagnetic", "kind_of_order_is_decided_in_this_method": false, "net_moment_μB_per_formula_unit": 1.0, "magnetisation_T": 0.02, "site_moments_μB": {"Mn": 0.89}}, "ground_state": {"method": "r²SCAN+rVV10", "program": "dft", "energy_above_hull_meV_per_atom": 77}, "notes_on_the_results": {"notes": ["The crystal's relaxation moved far from the starting structure.", "Its volume ends 9% smaller than in the measured structure from which it began. The calculation leaves out thermal and zero-point expansion.", "The magnetic order is undecided, since the lowest states are too close to rank with confidence. One of them has opposed spins and no net moment, and the values are for another. The spins lie 8.4 Å or more apart and hardly couple, so they would be paramagnetic at all but the lowest temperatures.", "This is the lowest state found from nine collinear starts. With the full k-points, and relaxed only where that promised a gain, the best other state, in which the share of Mn–Mn pairs that are opposed is none at 8.44 Å, none at 8.85 Å and all at 9.04 Å, lies within 0.1 meV per Mn of it.", "Other spin states of Mn were relaxed from the one that is given, of a net 1 μB per Mn, with any net moment held. They kept its symmetry, so another distortion could lower them. The state of 3 μB lies 690 meV per Mn higher. Holding a net 5 μB per Mn in place of 1 costs 2.1 eV with no atom moved, so that wasn't relaxed."]}}